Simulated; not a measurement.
{"formula": "RhPtIn4", "space_group": "P4/mmm", "property": "surface energy and work function", "of": {"face": "(1 0 0)", "termination": "half a plane of RhIn2, with PtIn2 at 2.24 Å beneath it as cut"}, "method": {"name": "r²SCAN on a slab", "program": "dft", "known_error": "In our r²SCAN tests, work functions were 0.2 eV too low on average and up to 0.7 (37 faces of 16 crystals), and five elements' mean surface energies within 21% of measurement; compounds' are untested."}, "notes": ["The surface stress is rough: in our test on one face of a metal, it went from 0.8 to 1.9 N/m with the mesh and the thickness.", "The cut leaves half of one plane on each side, and a face that ends in a whole plane can have very different values.", "The cut breaks 17.4 In–In (3.17 to 3.27 Å), 7.0 Pt–In (2.77 Å) and 7.0 Rh–In (2.74 Å) bonds per nm², for the two new faces together.", "The slab is bare and stoichiometric. A learned potential (PET-OMat) chose its cut and starting positions, from which r²SCAN relaxed it. A reconstruction may have been missed, and no other thickness was tried.", "The values leave out spin–orbit coupling."], "values": {"surface_energy_J_per_m2": 1.04, "work_function_eV": 4.21, "tensile_surface_stress_averaged_over_directions_N_per_m": 0.6, "outer_atoms_move_out_from_slab_middle_A": {"Rh": -0.12, "In": -0.06}}, "structure": {"cell": {"a": 4.483, "c": 6.41}, "sites": [["Rh", "1a", 0, 0, 0], ["Pt", "1d", 0.5, 0.5, 0.5], ["In", "4i", 0, 0.5, 0.2449]], "relaxed_in": "r²SCAN", "starting_structure": "a calculated one from the Alexandria database", "slab": {"atoms": 36, "thickness_A": 13.4, "surface_cell": {"a": 4.48, "b": 12.82, "gamma": 90.0}}}, "ground_state": {"method": "r²SCAN", "program": "dft", "energy_above_hull_meV_per_atom": 22, "magnetic_order": "none"}, "notes_on_the_results": {"notes": ["Another cut of this face gives 1.0 J/m², as the mean of its two sides."]}, "run_times": {"this_property": ["The learned potential PET-OMat, first guess at the structure, which DFT may not use (6 atoms): 9 s on 4 vCPUs (AMD EPYC).", "The learned potential PET-OMat, screening and relaxations of candidate slabs, 3 runs (at most 112 atoms): from 27 s (1 face) to 3.6 min (13 faces) on 16 vCPUs (AMD EPYC), summing to 5.1 min.", "r²SCAN relaxation in a fixed cell, 5 runs (cell with vacuum): from 17 s (12 atoms, 81 k-points, 4 steps) to 49 s (24 atoms, 45 k-points, 4 steps) on 16 vCPUs, summing to 2.8 min.", "r²SCAN single point, 6 runs: from 20 s (12 atoms, 891 k-points) to 90 s (36 atoms, 65 k-points, cell with vacuum) on 16 vCPUs (Intel Xeon), summing to 4.6 min.", "r²SCAN single point, 4 runs: from 23 s (6 atoms, 1,859 k-points) to 50 s (6 atoms, 1,638 k-points) on 4 vCPUs (AMD EPYC), summing to 2.4 min.", "Together these used 3.5 vCPU-hours.", "These runs were for 5 cuts of its faces together."]}}